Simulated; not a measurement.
{"formula": "BaTiO3", "space_group": "R3m", "property": "a dopant's or impurity's charge states, levels and formation energy", "of": {"defect": "Pt on Ba's site"}, "series": ["Guests on Ba's site in BaTiO3 (R3m)", "Pt on Ba's site in different crystals"], "results": {"r²SCAN": {"method": {"name": "r²SCAN supercell at one k-point, searched from several starting structures in PBEsol, corrected for its size, and set against HSE06's band edges, with the energies of the states that are stable or nearly so from a larger supercell of 130 atoms", "program": "VASP 6.6.1 for the supercells and the alignment of the band edges, and our DFT code for the host's permittivities, gap in HSE06 and competing phases, with our own scripts for the search, the relaxations and the size correction", "known_error": "As it's run here, against 33 measured levels of 4d and 5d metals on a site (21 in Si or Ge), this method was 0.18 eV off on average, or 14% of the gap (35% at worst), and mostly too high, where guessing mid-gap is 26% off. Any that it didn't find in the gap (5) count as at its edge. That passed our mark. The tests of the method as it's run here weren't blind: the calculation, and our rules for which values count, were refined after results on those cases had been seen, though nothing was fitted to them. Formation energies were checked only for 8 interstitial 3d metals in Si, and were 0.43 eV (16%) from measured ones on average, and mostly too low.", "formation_energies": "They are VASP's, all lowered by 0.04 eV, which is our DFT code's difference from it on single points at a charge of 0, each with its own elements. That is because VASP's PAW files here are lighter. At a charge of +6 the shifted energy still lies about 0.29 eV above our DFT code's."}, "values": {"host_band_gap_in_HSE06_eV": 3.96, "stable_charges": null, "transition_levels": [{"charges": "+6/+5", "above_valence_band_eV": 0.39, "below_conduction_band_eV": 3.57}, {"charges": "+5/+4", "above_valence_band_eV": null, "below_conduction_band_eV": null}, {"charges": "+4/+2", "above_valence_band_eV": null, "below_conduction_band_eV": null}, {"charges": "+2/+1", "above_valence_band_eV": 1.57, "below_conduction_band_eV": 2.39}, {"charges": "+1/0", "above_valence_band_eV": 1.74, "below_conduction_band_eV": 2.21}], "formation_energy_with_fermi_level_at_valence_band_top_eV": {"+6": -3.76, "+5": -3.37, "+4": null, "+2": -0.96, "+1": 0.6, "0": 2.35}, "formation_energy_with_fermi_level_in_mid_gap_eV": 2.35, "growth_for_these_energies": {"favours_the_defect": "most", "chemical_potentials_from_elements_at_0_K_eV": {"Pt": 0.0, "Ba": -5.79}, "in_equilibrium_with": ["O₂ gas at 1000 K and 1 bar", "elemental Pt", "solid Ba₄Ti₁₃O₃₀ from the Materials Project"]}, "unpaired_electrons": {"+6": null, "+5": 1, "+4": 0, "+2": 0, "+1": 1, "0": 0}, "capture_of_a_carrier": {"charge_before": 1, "captures": "electron", "zero_phonon_line_eV": 2.21, "relaxation_energy_eV": 0.95, "mean_phonon_energy_meV": 64, "huang_rhys_factor": 14.8, "classical_barrier_to_nonradiative_capture_eV": 0.42, "emission_peak_if_radiative_eV": 1.26, "emission_width_at_300_K_eV": 0.63}}, "bader_charges": {"method": "Bader's partition of r²SCAN's density in our DFT code, on VASP's structures and spins, in units of e. They are usually much smaller than formal charges.", "by_the_cell's_charge": {"+6": {"guest": 1.77, "atom_that_it_replaces": 1.58, "nearest_neighbours": [{"element": "O", "count": 6, "mean_charge": -0.95, "in_the_perfect_crystal": -1.29}]}, "+5": {"guest": 1.64, "atom_that_it_replaces": 1.58, "nearest_neighbours": [{"element": "O", "count": 6, "mean_charge": -0.99, "in_the_perfect_crystal": -1.29}]}, "+2": {"guest": 1.48, "atom_that_it_replaces": 1.58, "nearest_neighbours": [{"element": "O", "count": 5, "mean_charge": -1.13, "in_the_perfect_crystal": -1.29}]}, "+1": {"guest": 1.14, "atom_that_it_replaces": 1.58, "nearest_neighbours": [{"element": "O", "count": 4, "mean_charge": -1.16, "in_the_perfect_crystal": -1.29}]}, "0": {"guest": 0.81, "atom_that_it_replaces": 1.58, "nearest_neighbours": [{"element": "O", "count": 4, "mean_charge": -1.2, "in_the_perfect_crystal": -1.29}]}}}, "second_code": {"method": "Our DFT code repeated the stable states in r²SCAN as single points on VASP's structures and spins, with its own PAW files and its own energies of the elements. It then searched each for a lower electronic state, with the spin free and the atoms held. The structures, the band edges, any change in a larger supercell and any hydrogen-like estimate are taken from the first calculation, so those aren't checked.", "levels_above_valence_band": {"(+6/+5)": {"VASP_eV": 0.39, "dft_eV": 0.44, "difference_as_percent_of_the_gap": 1.1}, "(+2/+1)": {"VASP_eV": 1.57, "dft_eV": 1.56, "difference_as_percent_of_the_gap": -0.2}, "(+1/0)": {"VASP_eV": 1.74, "dft_eV": 1.76, "difference_as_percent_of_the_gap": 0.5}}, "formation_energy_from_the_elements_in_mid_gap": {"VASP_eV": 8.18, "dft_eV": 8.14, "difference_as_percent": -0.5}, "search_by_charge": {"+6": "It found no state more than 0.05 eV lower.", "+5": "It found no state more than 0.05 eV lower.", "+2": "It found no state more than 0.05 eV lower.", "+1": "It found no state more than 0.05 eV lower.", "0": "It found no state more than 0.05 eV lower."}}, "g0w0": {"method": "Our DFT code ran G₀W₀ from r²SCAN, without spin–orbit coupling, on the host's own cell, with a k-mesh of 4×4×4, and on the defect's closed shells, with the supercell's 60 sites and one k-point. A closed shell's quasiparticle gives the level with the atoms held, and our own code corrects that for the cell's size, taking its charge as a point. VASP's energy of the relaxation that follows is added where an electron leaves, and subtracted where one arrives. A level that takes several electrons at once is the mean of its steps. These levels weren't converged in the cell's size or checked against measurements, and a d or f level can depend strongly on the functional from which G₀W₀ starts.", "host's_gap_eV": 4.08, "levels": {"(+6/+5)": {"r²SCAN's_level_as_percent_of_HSE06's_gap": 10, "doubt": "Our DFT code warned of this quasiparticle, or it mixes several of r²SCAN's orbitals.", "G₀W₀'s_level_above_its_valence_band_eV": 0.21, "as_percent_of_its_gap": 5, "steps": [{"from_charge": 6, "to_charge": 5, "G₀W₀'s_level_with_the_atoms_held_eV": 0.57, "r²SCAN's_relaxation_energy_eV": 0.37, "change_in_a_larger_supercell_eV": 0.01}]}, "(+2/+1)": {"r²SCAN's_level_as_percent_of_HSE06's_gap": 40, "G₀W₀'s_level_above_its_valence_band_eV": 1.36, "as_percent_of_its_gap": 33, "steps": [{"from_charge": 2, "to_charge": 1, "G₀W₀'s_level_with_the_atoms_held_eV": 2.7, "r²SCAN's_relaxation_energy_eV": 1.28, "change_in_a_larger_supercell_eV": -0.06}]}, "(+1/0)": {"r²SCAN's_level_as_percent_of_HSE06's_gap": 44, "G₀W₀'s_level_above_its_valence_band_eV": 1.6, "as_percent_of_its_gap": 39, "steps": [{"from_charge": 0, "to_charge": 1, "G₀W₀'s_level_with_the_atoms_held_eV": 0.62, "r²SCAN's_relaxation_energy_eV": 0.94, "change_in_a_larger_supercell_eV": 0.04}]}}}}, "HSE06": {"method": {"name": "HSE06 supercell at one k-point, with the atoms relaxed from where r²SCAN left them after a search in PBEsol, and corrected for its size, with r²SCAN's changes of energy in a larger supercell of 130 atoms", "program": "Our DFT code, after the semilocal runs in VASP 6.6.1, with our own scripts for the search, the relaxations and the size correction", "known_error": "As it's run here, against 33 measured levels of 4d and 5d metals on a site (21 in Si or Ge), this method was 0.12 eV off on average, or 10% of the gap (32% at worst), and mostly too high, where guessing mid-gap is 26% off. Any that it didn't find in the gap (6) count as at its edge. That passed our mark. The tests of the method as it's run here weren't blind: the calculation, and our rules for which values count, were refined after results on those cases had been seen, though nothing was fitted to them."}, "values": {"host_band_gap_eV": 4.16, "stable_charges": null, "transition_levels": [{"charges": "+6/+5", "above_valence_band_eV": 0.25, "below_conduction_band_eV": 3.91}, {"charges": "+5/+2", "above_valence_band_eV": null, "below_conduction_band_eV": null}, {"charges": "+2/+1", "above_valence_band_eV": 1.42, "below_conduction_band_eV": 2.74}, {"charges": "+1/0", "above_valence_band_eV": 1.7, "below_conduction_band_eV": 2.46}], "capture_of_a_carrier": {"charge_before": 1, "captures": "electron", "zero_phonon_line_eV": 2.46, "relaxation_energy_eV": 1.11, "mean_phonon_energy_meV": 69, "huang_rhys_factor": 16.2, "classical_barrier_to_nonradiative_capture_eV": 0.4, "emission_peak_if_radiative_eV": 1.34, "emission_width_at_300_K_eV": 0.7}}}, "DD-RSH-CAM": {"method": {"name": "DD-RSH-CAM supercell at one k-point, with the atoms relaxed from where r²SCAN left them after a search in PBEsol, and also from where the other hybrid did, and corrected for its size, with r²SCAN's changes of energy in a larger supercell of 130 atoms", "program": "Our DFT code, after the semilocal runs in VASP 6.6.1, with our own scripts for the search, the relaxations and the size correction", "known_error": "As it's run here, against 31 measured levels of 4d and 5d metals on a site (21 in Si or Ge), this method was 0.17 eV off on average, or 13% of the gap (32% at worst), and mostly too high, where guessing mid-gap is 25% off. Any that it didn't find in the gap (6) count as at its edge. That passed our mark. It gave no value for 2 more. The tests of the method as it's run here weren't blind: the calculation, and our rules for which values count, were refined after results on those cases had been seen, though nothing was fitted to them."}, "values": {"host_band_gap_eV": 5.19, "stable_charges": null, "transition_levels": [{"charges": "+6/+5", "above_valence_band_eV": 0.98, "below_conduction_band_eV": 4.22}, {"charges": "+5/+2", "above_valence_band_eV": null, "below_conduction_band_eV": null}, {"charges": "+2/+1", "above_valence_band_eV": 1.82, "below_conduction_band_eV": 3.37}, {"charges": "+1/0", "above_valence_band_eV": 2.18, "below_conduction_band_eV": 3.01}], "capture_of_a_carrier": {"charge_before": 1, "captures": "electron", "zero_phonon_line_eV": 3.01, "relaxation_energy_eV": 1.18, "mean_phonon_energy_meV": 71, "huang_rhys_factor": 16.7, "classical_barrier_to_nonradiative_capture_eV": 0.71, "emission_peak_if_radiative_eV": 1.83, "emission_width_at_300_K_eV": 0.73}}}}, "formation_energy_from_the_elements_in_mid_gap": {"about": "The guest comes from its element at 0 K, and any atom that it replaces returns to its own, so no compound limits their chemical potentials. The Fermi level is in the middle of HSE06's gap, and each method has its own lowest charge there. The elements have r²SCAN's structures and magnetic orders in each method, but for weak moments and moves worth under 0.05 eV, and any change that r²SCAN found in a larger supercell is added in each. Unless it's noted otherwise, the r²SCAN and rev-vdW-DF2 values are VASP's, shifted by our DFT code's difference from it on single points in r²SCAN. The HSE06 value comes from the same code and supercells as its levels, with no dispersion forces. The rev-vdW-DF2 value comes from single points in VASP on r²SCAN's structures and spins, at each charge within 0.5 eV of the lowest in r²SCAN. HSE06's and rev-vdW-DF2's formation energies haven't been checked against measurements.", "r²SCAN": {"program": "VASP, shifted towards our DFT code", "charge": 0, "energy_eV": 8.14}, "HSE06": {"no_value": "It isn't settled in this method."}, "rev-vdW-DF2": {"program": "VASP, shifted towards our DFT code", "charge": 0, "energy_eV": 8.18}, "agreement": {"on_the_sign": "they agree", "spread_eV": 0.04, "spread_as_percent_of_the_mean_size": 0}}, "explaining_quantities": {"about": "These are for the first supercell, and the charges that came out stable, except those whose energy is only an estimate. Each functional relaxes from the last one's structure, and stops once it's predicted to gain under 8 meV more (16 in r²SCAN, after its first step), so distances may be a few hundredths of an Å off its own minimum, or still the last one's. One k-point can split bonds that should be equal, by as much as 6% for a soft centre in a narrow gap, and so a splitting of that size doesn't show a real distortion. A guest's move off its site may be false too. Orbitals are Kohn–Sham ones at the supercell's one k-point, which misses the band edges, and count from that functional's own valence-band top with no correction for the cell's charge, so they aren't transition levels. The nearest atoms needn't all be bonded.", "host_band_edges_on_r²SCAN's_structure_with_the_mean_potentials_aligned": {"r²SCAN": {"valence_band_top_eV": 0.0, "conduction_band_bottom_eV": 2.83}, "HSE06": {"valence_band_top_eV": -0.73, "conduction_band_bottom_eV": 3.23}}, "host_static_permittivity_in_r²SCAN_principal_values": [23.8, 46.5, 46.5], "r²SCAN": {"moments_and_shares": "within VASP's atomic spheres", "nearest_atoms_of_the_replaced_atom_Å": {"O": [2.79, 2.79, 2.8, 2.84, 2.84, 2.84, 2.84, 2.84, 2.85, 2.91, 2.91, 2.91]}, "by_charge": {"+6": {"is_settled": false, "nearest_atoms_Å": {"O": [1.94, 1.95, 2.03, 2.05, 2.06, 2.17, 2.83, 3.09, 3.24], "Ti": [2.89, 2.93], "Ba": [3.41]}, "guest_off_its_site_Å": 1.02, "largest_move_of_a_host_atom_Å": 1.96, "the_cell's_moment_μB": 0, "highest_filled_orbital": {"eV": -0.11, "percent_on_the_guest": 6}, "lowest_empty_orbital": {"eV": 0.2, "percent_on_the_guest": 24}}, "+5": {"is_settled": false, "nearest_atoms_Å": {"O": [1.96, 1.99, 2.06, 2.08, 2.1, 2.2, 2.89, 3.1, 3.21], "Ti": [2.88, 2.95], "Ba": [3.39]}, "guest_off_its_site_Å": 1.01, "largest_move_of_a_host_atom_Å": 1.92, "the_cell's_moment_μB": 1, "moment_on_the_guest_μB": 0.19, "highest_filled_orbital": {"eV": 0.01, "percent_on_the_guest": 18}, "lowest_empty_orbital": {"eV": 0.94, "percent_on_the_guest": 23}}, "+2": {"is_settled": false, "nearest_atoms_Å": {"O": [1.9, 2.09, 2.09, 2.09, 2.1, 3.17, 3.17, 3.52], "Ti": [2.93, 2.93], "Ba": [3.43, 3.46]}, "guest_off_its_site_Å": 0.99, "largest_move_of_a_host_atom_Å": 0.44, "the_cell's_moment_μB": 0, "highest_filled_orbital": {"eV": -0.15, "percent_on_the_guest": 11}, "lowest_empty_orbital": {"eV": 1.66, "percent_on_the_guest": 58}}, "+1": {"is_settled": false, "nearest_atoms_Å": {"O": [1.95, 1.95, 2.05, 2.05, 3.26, 3.27, 3.27], "Ba": [2.91], "Ti": [3.05, 3.05, 3.08, 3.08]}, "guest_off_its_site_Å": 1.36, "largest_move_of_a_host_atom_Å": 0.25, "the_cell's_moment_μB": 1, "moment_on_the_guest_μB": 0.56, "highest_filled_orbital": {"eV": 0.44, "percent_on_the_guest": 54}, "lowest_empty_orbital": {"eV": 1.2, "percent_on_the_guest": 61}}, "0": {"is_settled": false, "nearest_atoms_Å": {"O": [2.05, 2.05, 2.05, 2.05, 3.31, 3.34, 3.35], "Ba": [2.81], "Ti": [2.87, 2.95, 2.97, 3.08]}, "guest_off_its_site_Å": 1.53, "largest_move_of_a_host_atom_Å": 0.32, "the_cell's_moment_μB": 0, "highest_filled_orbital": {"eV": 0.77, "percent_on_the_guest": 63}, "lowest_empty_orbital": {"eV": 2.79, "percent_on_the_guest": 1}}}}, "HSE06": {"moments_and_shares": "Hirshfeld's and Voronoi's, in our DFT code", "nearest_atoms_of_the_replaced_atom_Å": {"O": [2.77, 2.77, 2.77, 2.84, 2.84, 2.84, 2.84, 2.84, 2.85, 2.93, 2.93, 2.94]}, "by_charge": {"+6": {"is_settled": false, "nearest_atoms_Å": {"O": [1.94, 2.01, 2.02, 2.03, 2.1, 2.12, 2.81, 3.01, 3.26], "Ti": [2.88, 2.93], "Ba": [3.42]}, "guest_off_its_site_Å": 1.02, "largest_move_of_a_host_atom_Å": 1.88, "the_cell's_moment_μB": 2, "moment_on_the_guest_μB": 0.08, "highest_filled_orbital": {"eV": 0.01, "percent_on_the_guest": 20}, "lowest_empty_orbital": {"eV": 2.26, "percent_on_the_guest": 0}}, "+5": {"is_settled": false, "nearest_atoms_Å": {"O": [1.94, 2.02, 2.03, 2.06, 2.09, 2.15, 2.87, 3.15, 3.23], "Ti": [2.86, 2.91], "Ba": [3.32]}, "guest_off_its_site_Å": 1.05, "largest_move_of_a_host_atom_Å": 1.92, "the_cell's_moment_μB": 1, "moment_on_the_guest_μB": 0.08, "highest_filled_orbital": {"eV": 0.07, "percent_on_the_guest": 17}, "lowest_empty_orbital": {"eV": 2.6, "percent_on_the_guest": 8}}, "+2": {"is_settled": false, "nearest_atoms_Å": {"O": [1.88, 2.05, 2.05, 2.06, 2.06, 3.21, 3.22], "Ti": [2.92, 2.93, 3.53], "Ba": [3.43, 3.46]}, "guest_off_its_site_Å": 0.99, "largest_move_of_a_host_atom_Å": 0.49, "the_cell's_moment_μB": 0, "highest_filled_orbital": {"eV": -0.16, "percent_on_the_guest": 18}, "lowest_empty_orbital": {"eV": 3.07, "percent_on_the_guest": 53}}, "+1": {"is_settled": false, "nearest_atoms_Å": {"O": [1.93, 1.93, 2.03, 2.03, 3.31, 3.32, 3.32], "Ba": [2.92], "Ti": [3.02, 3.04, 3.07, 3.11]}, "guest_off_its_site_Å": 1.42, "largest_move_of_a_host_atom_Å": 0.31, "the_cell's_moment_μB": 1, "moment_on_the_guest_μB": 0.59, "highest_filled_orbital": {"eV": 0.45, "percent_on_the_guest": 42}, "lowest_empty_orbital": {"eV": 2.59, "percent_on_the_guest": 55}}, "0": {"is_settled": false, "nearest_atoms_Å": {"O": [2.03, 2.03, 2.03, 2.04, 3.34, 3.37, 3.38], "Ti": [2.83, 2.94, 2.95, 3.11], "Ba": [2.85]}, "guest_off_its_site_Å": 1.56, "largest_move_of_a_host_atom_Å": 0.38, "the_cell's_moment_μB": 0, "highest_filled_orbital": {"eV": 0.8, "percent_on_the_guest": 53}, "lowest_empty_orbital": {"eV": 4.23, "percent_on_the_guest": 1}}}}, "DD-RSH-CAM": {"moments_and_shares": "Hirshfeld's and Voronoi's, in our DFT code", "nearest_atoms_of_the_replaced_atom_Å": {"O": [2.77, 2.77, 2.77, 2.84, 2.84, 2.84, 2.84, 2.84, 2.85, 2.94, 2.94, 2.94]}, "by_charge": {"+6": {"is_settled": false, "nearest_atoms_Å": {"O": [1.93, 2.02, 2.02, 2.03, 2.09, 2.11, 2.82, 3.01, 3.25], "Ti": [2.87, 2.91], "Ba": [3.42]}, "guest_off_its_site_Å": 1.03, "largest_move_of_a_host_atom_Å": 1.88, "the_cell's_moment_μB": 2, "moment_on_the_guest_μB": 0.04, "highest_filled_orbital": {"eV": -0.05, "percent_on_the_guest": 12}, "lowest_empty_orbital": {"eV": 3.74, "percent_on_the_guest": 1}}, "+5": {"is_settled": false, "nearest_atoms_Å": {"O": [1.93, 2.0, 2.05, 2.05, 2.08, 2.15, 2.89, 3.15, 3.22], "Ti": [2.86, 2.9], "Ba": [3.3]}, "guest_off_its_site_Å": 1.05, "largest_move_of_a_host_atom_Å": 1.91, "the_cell's_moment_μB": 1, "moment_on_the_guest_μB": 0.04, "highest_filled_orbital": {"eV": 0.0, "percent_on_the_guest": 8}, "lowest_empty_orbital": {"eV": 3.99, "percent_on_the_guest": 5}}, "+2": {"is_settled": false, "nearest_atoms_Å": {"O": [1.87, 2.04, 2.04, 2.05, 2.06, 3.22, 3.23], "Ti": [2.91, 2.93, 3.52], "Ba": [3.43, 3.46]}, "guest_off_its_site_Å": 1.0, "largest_move_of_a_host_atom_Å": 0.5, "the_cell's_moment_μB": 0, "highest_filled_orbital": {"eV": -0.2, "percent_on_the_guest": 8}, "lowest_empty_orbital": {"eV": 4.06, "percent_on_the_guest": 53}}, "+1": {"is_settled": false, "nearest_atoms_Å": {"O": [1.92, 1.93, 2.02, 2.02, 3.31, 3.32, 3.33], "Ba": [2.92], "Ti": [3.02, 3.03, 3.06, 3.11]}, "guest_off_its_site_Å": 1.42, "largest_move_of_a_host_atom_Å": 0.32, "the_cell's_moment_μB": 1, "moment_on_the_guest_μB": 0.6, "highest_filled_orbital": {"eV": 0.36, "percent_on_the_guest": 40}, "lowest_empty_orbital": {"eV": 3.58, "percent_on_the_guest": 55}}, "0": {"is_settled": false, "nearest_atoms_Å": {"O": [2.02, 2.03, 2.03, 2.03, 3.36, 3.38, 3.39], "Ba": [2.83], "Ti": [2.85, 2.94, 2.95, 3.1]}, "guest_off_its_site_Å": 1.57, "largest_move_of_a_host_atom_Å": 0.37, "the_cell's_moment_μB": 0, "highest_filled_orbital": {"eV": 0.71, "percent_on_the_guest": 51}, "lowest_empty_orbital": {"eV": 5.25, "percent_on_the_guest": 1}}}}}, "structure": {"host": {"relaxed_in": "r²SCAN", "relaxed_by": "our DFT code", "cell": {"a": 5.68, "c": 6.994}, "sites": [["Ba", "3a", 0, 0, 0], ["Ti", "3a", 0, 0, 0.4865], ["O", "9b", 0.1634, 0.8366, 0.3496]], "starting_structure": "a measured one from the Crystallography Open Database"}, "defect_in_r²SCAN": {"supercell_vectors_Å": [[-5.68, 6.558, -4.663], [2.84, 8.198, 4.663], [5.68, 6.558, -4.663]], "the_16_nearest_atoms_from_the_guest_by_charge_Å": {"+6, not settled": [["O", -1.19, -1.53, 0.08], ["O", 1.08, 1.62, 0.05], ["O", 0.7, -0.09, -1.9], ["O", -1.57, 1.32, -0.08], ["O", -0.32, 0.51, 1.97], ["O", 1.99, -0.87, 0.11], ["O", -2.55, -1.22, 0.04], ["Ti", -0.41, 2.58, 1.25], ["Ti", 2.59, 0.74, -1.15], ["O", -1.92, -0.08, -2.41], ["O", 1.02, -1.86, 2.45], ["Ba", -0.46, 2.4, -2.38], ["Ba", 2.41, 0.7, 2.35], ["O", -0.47, -2.65, -2.23], ["Ti", -3.19, 0.76, -1.39], ["O", -1.8, -1.86, 2.49]], "+5, not settled": [["O", 0.98, 1.69, 0.12], ["O", -0.89, -1.76, -0.25], ["O", 0.67, 0.01, -1.95], ["O", 1.92, -0.81, 0.12], ["O", -1.63, 1.33, 0.0], ["O", -0.4, 0.52, 2.1], ["Ti", 2.47, 0.9, -1.19], ["O", -0.72, -2.35, -1.53], ["Ti", -0.53, 2.61, 1.27], ["O", -2.05, -0.03, -2.32], ["O", 0.9, -1.82, 2.49], ["Ba", 2.31, 0.73, 2.36], ["Ba", -0.56, 2.47, -2.28], ["O", -3.4, -0.88, 0.1], ["Ti", -0.51, -1.02, 3.37], ["Ti", -3.33, 0.62, -1.2]], "+2, not settled": [["O", 0.95, 0.56, -1.55], ["O", -1.66, 0.53, -1.15], ["O", -0.37, -1.69, -1.16], ["O", 1.93, -0.35, 0.72], ["O", 0.64, 1.86, 0.74], ["Ti", 2.52, 1.44, -0.4], ["Ti", -0.51, -0.3, -2.87], ["O", 0.95, -2.88, 0.94], ["O", -2.02, 2.25, 0.96], ["Ba", 2.38, -1.94, -1.54], ["Ba", -0.5, 3.04, -1.56], ["O", -3.38, -0.33, 0.9], ["O", -1.96, -2.78, 0.89], ["O", 0.89, -1.12, 3.23], ["Ti", -0.64, 2.95, 1.89], ["O", -0.51, 1.35, 3.26]], "+1, not settled": [["O", 1.66, 0.59, 0.84], ["O", -1.02, -0.96, -1.36], ["O", 0.31, 1.46, -1.41], ["O", 0.31, -1.8, 0.93], ["Ba", 2.03, -1.19, -1.71], ["Ti", 1.94, 2.31, -0.43], ["Ti", 1.93, -1.2, 2.04], ["Ti", -1.01, -2.88, -0.38], ["Ti", -1.0, 0.6, -2.85], ["O", 0.44, 3.12, 0.84], ["O", -2.49, 1.42, -1.57], ["O", -2.49, -1.94, 0.85], ["O", 0.43, -0.25, 3.24], ["O", 3.18, -1.85, 0.83], ["O", 3.19, 1.4, -1.46], ["O", 0.39, -3.48, -1.45]], "0, not settled": [["O", -1.22, -0.92, -1.36], ["O", 1.64, 0.71, 1.01], ["O", 0.2, 1.53, -1.35], ["O", 0.19, -1.78, 1.0], ["Ba", 1.93, -1.12, -1.71], ["Ti", 1.75, -1.05, 2.03], ["Ti", 1.75, 2.34, -0.37], ["Ti", -1.16, -2.7, -0.38], ["Ti", -1.15, 0.65, -2.78], ["O", 0.29, -0.17, 3.29], ["O", 0.3, 3.2, 0.91], ["O", -2.63, -1.86, 0.91], ["O", -2.63, 1.52, -1.52], ["O", 3.04, -1.76, 0.89], ["O", 3.06, 1.47, -1.4], ["O", 0.25, -3.38, -1.4]]}}}, "notes": {"on all the methods": ["Charges from +6 to 0 were calculated, in a supercell of 60 atoms whose images lie 9.8 Å apart. There, at one mean-value k-point, away from Γ, VASP relaxed 154 defect structures with PBEsol, and then, with r²SCAN, the best at each charge that the defect held. A relaxation stops, often at its first step in the second functional, once it is predicted to gain under 4 meV more in the first or 8 meV in the second (16 after its first step), and that gain is counted. One that runs out of steps may have up to 50 meV left. The size correction (after Kumagai and Oba) uses a static permittivity of 24 to 47 by axis. Of the structures in PBEsol, 84 began from random distortions, at charges of +6, +5, +4, +3, +2, +1 and 0, and 27 of these came to no usable end. Where PBEsol left other forms near the best there, the lowest few were relaxed in r²SCAN too. Last, eleven in PBEsol began from the best structure of a nearby charge. That stage found no clearly lower state that is counted.", "Only the nearest neighbours are listed, so longer bonds may be left out.", "Every value leaves out spin–orbit coupling, which in r²SCAN hardly changes the host's gap. It is strong in the 5d shell of Pt, so any level or spin that involves that shell is less sure.", "The host was relaxed with its symmetry kept. On a coarser k-mesh that both codes took, VASP's gap with the supercell's PAW files differs from our DFT code's in HSE06 by −0.079 eV (−2.0%), and in DD-RSH-CAM by −0.089 eV (−1.8%). The conduction-band bottom is set by our DFT code's gap, so depths below it from VASP's cells would change by as much against VASP's own.", "DD-RSH-CAM's share of exact exchange comes from the electronic permittivity in r²SCAN, and wasn't made self-consistent. Fitted to the screening in the random-phase approximation on r²SCAN's bands, its inverse range is 1.46 Å⁻¹.", "The search can still miss a lower structure. In 91 settled defects of a random sample, twelve further random starting structures at each charge that they held lowered the least energy at some Fermi level by over 0.1 eV in 11, in r²SCAN's first supercell. The median of those falls was 0.4 eV (17% of the gap), and the largest 1.9 eV. Counting unstable charges too, 27 of 424 states fell by over 0.1 eV. This record's values include no such further random structures.", "To scale any error here, 0.1 eV is 2.5% of this crystal's gap in HSE06. The tests and other runs of ours that the methods' notes cite mostly used earlier builds of the programs."], "on r²SCAN": ["Aligned by the mean electrostatic potential, HSE06's valence-band top lies 0.73 eV below r²SCAN's, and its conduction-band bottom 0.41 eV above r²SCAN's, whose gap is 2.83 eV with the supercell's settings. Unless it is said below, a deep level stays put while those edges move, so its depth changes by that edge's shift.", "With r²SCAN, VASP also relaxed the states that are stable or nearly so in a larger supercell, of 130 atoms whose images lie 12.7 Å apart, and corrected them likewise. That changed their energies by +0.18 eV at +6, +0.19 eV at +5, +0.14 eV at +4, +0.04 eV at +2, −0.03 eV at +1 and +0.02 eV at 0. One more state was run in that cell, but at a charge of +3, a carrier that was held in the first cell didn't stay localised there by our test, which can be too strict, so its energy is less sure. The results include those changes, while the structures and the relaxation that follows a capture are the first cell's. Any other charge takes the change of the nearest one that was repeated. Counting from the valence-band top, the first cell alone gave (+6/+5) at 0.39 eV; (+5/+2) at 0.85 eV; (+2/+1) at 1.63 eV; (+1/0) at 1.70 eV. Not all of that is settled.", "At a charge of +2, it has 5 O at 1.90 to 2.10 Å, where Ba had 12 O at 2.78 to 2.93 Å (of which 7 O are now 3.17 to 3.90 Å away), and lies 1.0 Å off the site. At a charge of +1, with one unpaired electron and 58% of the atoms' spin on one Pt, it has 4 O at 1.95 to 2.05 Å, where Ba had 12 O at 2.78 to 2.93 Å (of which 8 O are now 3.26 to 4.00 Å away), and lies 1.4 Å off the site. At a charge of 0, it has 4 O at 2.05 Å, where Ba had 12 O at 2.78 to 2.93 Å (of which 8 O are now 3.31 to 4.15 Å away), and lies 1.5 Å off the site. At a charge of +5, with one unpaired electron and 66% of the atoms' spin on one O and one Pt, it has 7 O at 1.96 to 2.89 Å, where Ba had 12 O at 2.78 to 2.93 Å (of which 5 O are now 3.10 to 3.62 Å away), and lies 1.0 Å off the site, and one O atom has moved 1.9 Å towards the defect's site, and two O have formed a bond of 1.41 Å. At a charge of +6, it has 7 O at 1.94 to 2.83 Å, where Ba had 12 O at 2.78 to 2.93 Å (of which 5 O are now 3.09 to 3.60 Å away), and lies 1.0 Å off the site, and one O atom has moved 2.0 Å towards the defect's site, and two O have formed a bond of 1.40 Å.", "At a charge of +1 the defect can capture an electron from the conduction-band bottom, which frees 2.21 eV. The atoms then move, by 3.1 amu^½ Å in mass-weighted distance, and give 0.95 eV to phonons, so the emission peaks at 1.26 eV. Of that relaxation, 0.34 eV is the correction for the cell's size, mostly for the ions' polarisation beyond it. The motion and its forces are only those within the cell. By the forces that set off that motion, the phonons' mean energy is 64 meV, and so the Huang–Rhys factor is 15. That makes the band 0.58 eV wide at half its height in the cold, and 0.63 eV at 300 K. The two states' parabolas cross 0.42 eV up, which is the classical barrier to capture without light. Any error in HSE06's gap passes into these energies. Stiff modes rule the phonons' mean energy, so the Huang–Rhys factor is a lower bound. This isn't the light of a transition within Pt's own d or f shells, which wasn't calculated. The electron is taken from its band's edge, though by this method it first traps itself in this crystal, by 0.26 eV, which would lower the zero-phonon line by as much. In our tests of an earlier version of this method in GaN, emission peaks were 0.15 to 0.9 eV too low, or 4 to 26% of its gap.", "Where Pt has a partly filled d or f shell, its levels are less sure, since r²SCAN misplaces such a shell. The spin isn't settled, since in the first supercell, with two unpaired electrons the charge of +6 lies only about 0.02 eV higher than with none. No run was made at a negative charge, since the search stops where PBEsol shows no level of the defect's own for more electrons, so such a state isn't ruled out. At a charge of +6 the correction for the cell's size is 0.9 eV. It takes the charge as a point, and hasn't been tested here at so high a charge, so what rests on that state is less sure than usual.", "The closed shell at a charge of +4 came out unstable beside a stable open one, from whose structure it may not have been started. So a lower form or spin of it may have been missed, and its energy and levels aren't settled.", "These numbers aren't settled, and are only for information. The charges that came out stable are +6, +5, +2, +1 and 0. With the Fermi level at the valence-band top, the formation energy came out at −2.36 eV at a charge of +4. Counted from the valence-band top, the runs put the level (+5/+2) at 0.80 eV.", "O₂ is taken as no richer than at 1000 K and 1 bar, and all else is at 0 K. With the Fermi level less than 0.67 eV above the valence-band top its energy is below zero, so it would form until it had pushed the Fermi level back.", "The level (+6/+5) lies inside r²SCAN's own valence band, and would leave the gap if it moved with that edge to HSE06's. By this method, the last hole at a charge of +6 is bound hardly more deeply, if at all, than one that traps itself in the perfect crystal, which gains 0.28 eV with its self-interaction avoided. So it may belong or pass to the host, and that charge may not be stable. The charge +1 is stable by only 0.09 eV, which is within this method's error, so it may not be stable at all. Its structure at a charge of +4 isn't described here, and may differ by bonds that are broken or made. In such a compound of Ti, HSE06's gap may be too wide as well as too narrow, and the levels' depths err with it. The edges' error also passes into the formation energies of charged states, and of those with a shallow or localised carrier.", "At a charge of +6 or +5, some of the holes are in a bond between the host's own O atoms. In r²SCAN the lowest such bond that we found in the perfect crystal, calculated likewise, has its own level (+2/0) 0.36 eV above the valence-band top.", "The chemical potentials rest on energies at 0 K in r²SCAN, by our DFT code, of the elements, the host and any competing phases, each relaxed within its symmetry and searched for lower magnetic states in small cells. Those phases were picked from lists of known and predicted crystals by earlier calculations and learned potentials' estimates, so one may have been missed. Unmeasured cells that seem to be only the host with a little of the guest weren't counted."], "on HSE06": ["Our DFT code then relaxed the perfect cell and eight of the defect's structures in HSE06, on the same lattice. The perfect cell's atoms moved by up to 0.04 Å, which gained 0.23 eV, and the defect's structures were given the same moves beforehand. The valence-band top and the gap of 4.16 eV are HSE06's by our DFT code for the crystal's own cell, whose atoms were relaxed likewise, but on a k-mesh and with its symmetry kept. That widened the gap by 0.20 eV.", "The study in r²SCAN has these doubts. The closed shell at a charge of +4 came out unstable beside a stable open one, from whose structure it may not have been started. So a lower form or spin of it may have been missed, and its energy and levels aren't settled. The hybrid started only from its structures, so a level beside a charge of +4 isn't settled here either.", "At each structure's end our DFT code searched for a lower electronic state, with the net spin free. The atoms were held in that search, so it can miss a state that is lower only once they have moved. For the states that count it found none more than 0.03 eV lower.", "With r²SCAN, VASP also relaxed the states that are stable or nearly so in a larger supercell, of 130 atoms whose images lie 12.7 Å apart, and corrected them likewise. That changed their energies by +0.18 eV at +6, +0.19 eV at +5, +0.14 eV at +4, +0.04 eV at +2, −0.03 eV at +1 and +0.02 eV at 0. One more state was run in that cell, but at a charge of +3, a carrier that was held in the first cell didn't stay localised there by our test, which can be too strict, so its energy is less sure. HSE06 wasn't run in that cell, and its energies at those charges are given the same changes. Any other charge takes the change of the nearest one that was repeated.", "As the Fermi level rises through the gap, the defect's charge seems to go from +6 to +5, then +2, then +1, then 0. (+6/+5) lies 0.25 eV above the valence-band top and 3.91 eV below the conduction-band bottom. (+5/+2) isn't settled, and came out 0.97 eV above the valence-band top and 3.19 eV below the conduction-band bottom. It takes more than one electron at once (negative U), and there the charge +4 lies 0.23 eV higher and +3 lies 0.58 eV higher. (+2/+1) lies 1.42 eV above the valence-band top and 2.74 eV below the conduction-band bottom. (+1/0) lies 1.70 eV above the valence-band top and 2.46 eV below the conduction-band bottom. No negative state was found to be stable in the gap.", "Counting from the valence-band top, the study from r²SCAN's energies, in HSE06's gap of 3.96 eV on r²SCAN's structure, has (+6/+5) at 0.39 eV; (+5/+2) at 0.80 eV; (+2/+1) at 1.57 eV; (+1/0) at 1.74 eV. Not all of that study's levels are settled.", "At a charge of +2, it has 5 O at 1.88 to 2.06 Å, where Ba had 12 O at 2.75 to 2.95 Å (of which 7 O are now 3.21 to 3.94 Å away), and lies 1.0 Å off the site. At a charge of +1, with one unpaired electron and 58% of the atoms' spin on one Pt, it has 4 O at 1.93 to 2.03 Å, where Ba had 12 O at 2.75 to 2.95 Å (of which 8 O are now 3.31 to 4.07 Å away), and lies 1.4 Å off the site. At a charge of 0, it has 4 O at 2.03 Å, where Ba had 12 O at 2.75 to 2.95 Å (of which 8 O are now 3.34 to 4.20 Å away), and lies 1.6 Å off the site. At a charge of +5, with one unpaired electron and 83% of the atoms' spin on two O, it has 7 O at 1.94 to 2.87 Å, where Ba had 12 O at 2.75 to 2.95 Å (of which 5 O are now 3.15 to 3.68 Å away), and lies 1.0 Å off the site, and one O atom has moved 1.9 Å towards the defect's site, and two O have formed a bond of 1.31 Å. At a charge of +6, with two unpaired electrons and 77% of the atoms' spin on three O, it has 7 O at 1.94 to 2.81 Å, where Ba had 12 O at 2.75 to 2.95 Å (of which 5 O are now 3.01 to 3.67 Å away), and lies 1.0 Å off the site, and one O atom has moved 1.9 Å towards the defect's site, and two O have formed a bond of 1.31 Å.", "The defect's own relaxation in HSE06 gained 0.66 eV at +6, 0.41 eV at +5, 0.25 eV at +4, 0.45 eV at +3, 0.17 eV at +2, 0.10 eV at +1 and 0.06 eV at 0.", "At a charge of +1 the defect can capture an electron from the conduction-band bottom, which frees 2.46 eV. The atoms then move, by 3.0 amu^½ Å in mass-weighted distance, and give 1.11 eV to phonons, so the emission peaks at 1.34 eV. Of that relaxation, 0.36 eV is the correction for the cell's size, mostly for the ions' polarisation beyond it. The motion and its forces are only those within the cell. By the forces that set off that motion, the phonons' mean energy is 69 meV, and so the Huang–Rhys factor is 16. That makes the band 0.65 eV wide at half its height in the cold, and 0.70 eV at 300 K. The two states' parabolas cross 0.40 eV up, which is the classical barrier to capture without light. Any error in HSE06's gap passes into these energies. Stiff modes rule the phonons' mean energy, so the Huang–Rhys factor is a lower bound. This isn't the light of a transition within Pt's own d or f shells, which wasn't calculated. This hybrid's light, as it's calculated here, wasn't checked against measurement.", "Where Pt has a partly filled d or f shell, its levels are less sure, since its starting structures and spins come from semilocal functionals, and a hybrid too can misplace such a shell. No run was made at a negative charge, since the search stops where PBEsol shows no level of the defect's own for more electrons, so such a state isn't ruled out. That near the valence-band top, and at so high a charge, (+6/+5) may not lie in the gap at all, given the error of the correction for the cell's size. At a charge of +6 the correction for the cell's size is −0.5 eV. It takes the charge as a point, and hasn't been tested here at so high a charge, so what rests on that state is less sure than usual.", "In the study in r²SCAN, the last hole at a charge of +6 is bound hardly more deeply, if at all, than one that traps itself in the perfect crystal, which gains 0.28 eV with its self-interaction avoided. So it may belong or pass to the host, and that charge may not be stable. In such a compound of Ti, HSE06's gap may be too wide as well as too narrow, and the levels' depths err with it.", "The search can miss holes that are trapped on separate anions, and the hybrid was given a further start for them only where its notes say so, on one choice of atoms. So a state with several holes may lie lower than any here, by some tenths of an eV or more, which would move or add levels on the valence band's side.", "At a charge of +6 or +5, some of the holes are in a bond between the host's own O atoms. In HSE06 the lowest such bond that we found in the perfect crystal, calculated likewise, has its own level (+2/0) 0.62 eV above the valence-band top."], "on DD-RSH-CAM": ["Our DFT code then relaxed the perfect cell and nine of the defect's structures in DD-RSH-CAM, on the same lattice. The perfect cell's atoms moved by up to 0.04 Å, which gained 0.33 eV, and the defect's structures were given the same moves beforehand. The valence-band top and the gap of 5.19 eV are DD-RSH-CAM's by our DFT code for the crystal's own cell, whose atoms were relaxed likewise, but on a k-mesh and with its symmetry kept. That widened the gap by 0.26 eV. DD-RSH-CAM's share of exact exchange falls from 100% at short range to 19% at long range, which is the inverse of the crystal's electronic permittivity, and is half way between at 0.3 Å. Where a band edge is made of d levels whose shell isn't full, DD-RSH-CAM's gap can be far too wide: by 1 to 3 eV in the monoxides from MnO to NiO (Liu et al., 2020, J. Phys.: Condens. Matter 32, 015502). In our tests it is 0.7 eV too wide in TiO₂, whose shell is empty, and in LiCoO₂, whose cobalt has no moment, it is 6.5 eV where HSE06 gives 4.2.", "The study in r²SCAN has these doubts. The closed shell at a charge of +4 came out unstable beside a stable open one, from whose structure it may not have been started. So a lower form or spin of it may have been missed, and its energy and levels aren't settled. The hybrid started only from its structures and what those became in the other hybrid, so a level beside a charge of +4 isn't settled here either.", "At each structure's end our DFT code searched for a lower electronic state, with the net spin free. The atoms were held in that search, so it can miss a state that is lower only once they have moved. For the states that count it found none more than 0.03 eV lower.", "At a charge of +6 the defect was also relaxed from the structure and spin that it has in HSE06, which gave the state that counts, whose gain on relaxing is from there.", "With r²SCAN, VASP also relaxed the states that are stable or nearly so in a larger supercell, of 130 atoms whose images lie 12.7 Å apart, and corrected them likewise. That changed their energies by +0.18 eV at +6, +0.19 eV at +5, +0.14 eV at +4, +0.04 eV at +2, −0.03 eV at +1 and +0.02 eV at 0. One more state was run in that cell, but at a charge of +3, a carrier that was held in the first cell didn't stay localised there by our test, which can be too strict, so its energy is less sure. DD-RSH-CAM wasn't run in that cell, and its energies at those charges are given the same changes. Any other charge takes the change of the nearest one that was repeated.", "As the Fermi level rises through the gap, the defect's charge seems to go from +6 to +5, then +2, then +1, then 0. (+6/+5) lies 0.98 eV above the valence-band top and 4.22 eV below the conduction-band bottom. (+5/+2) isn't settled, and came out 1.55 eV above the valence-band top and 3.64 eV below the conduction-band bottom. It takes more than one electron at once (negative U), and there the charge +4 lies 0.36 eV higher and +3 lies 0.40 eV higher. (+2/+1) lies 1.82 eV above the valence-band top and 3.37 eV below the conduction-band bottom. (+1/0) lies 2.18 eV above the valence-band top and 3.01 eV below the conduction-band bottom. No negative state was found to be stable in the gap.", "Counting from the valence-band top, the study from r²SCAN's energies, in HSE06's gap of 4.0 eV, has (+6/+5) at 0.39 eV; (+5/+2) at 0.80 eV; (+2/+1) at 1.57 eV; (+1/0) at 1.74 eV. That puts (+6/+5) 3.57 eV, (+5/+2) 3.16 eV, (+2/+1) 2.39 eV and (+1/0) 2.21 eV below HSE06's conduction-band bottom. Not all of that study's levels are settled.", "At a charge of +2, it has 5 O at 1.87 to 2.06 Å, where Ba had 12 O at 2.75 to 2.96 Å (of which 7 O are now 3.22 to 3.96 Å away), and lies 1.0 Å off the site. At a charge of +1, with one unpaired electron and 57% of the atoms' spin on one Pt, it has 4 O at 1.92 to 2.02 Å, where Ba had 12 O at 2.75 to 2.96 Å (of which 8 O are now 3.31 to 4.07 Å away), and lies 1.4 Å off the site. At a charge of 0, it has 4 O at 2.03 Å, where Ba had 12 O at 2.75 to 2.96 Å (of which 8 O are now 3.36 to 4.21 Å away), and lies 1.6 Å off the site. At a charge of +5, with one unpaired electron and 89% of the atoms' spin on two O, it has 7 O at 1.93 to 2.89 Å, where Ba had 12 O at 2.75 to 2.96 Å (of which 5 O are now 3.15 to 3.70 Å away), and lies 1.1 Å off the site, and one O atom has moved 1.9 Å towards the defect's site, and two O have formed a bond of 1.29 Å. At a charge of +6, with two unpaired electrons and 67% of the atoms' spin on two O, it has 7 O at 1.93 to 2.82 Å, where Ba had 12 O at 2.75 to 2.96 Å (of which 5 O are now 3.01 to 3.67 Å away), and lies 1.0 Å off the site, and one O atom has moved 1.9 Å towards the defect's site, and two O have formed a bond of 1.29 Å.", "The defect's own relaxation in DD-RSH-CAM gained 0.05 eV at +6, 0.69 eV at +5, 0.41 eV at +4, 0.72 eV at +3, 0.24 eV at +2, 0.15 eV at +1 and 0.09 eV at 0.", "At a charge of +1 the defect can capture an electron from the conduction-band bottom, which frees 3.01 eV. The atoms then move, by 2.9 amu^½ Å in mass-weighted distance, and give 1.18 eV to phonons, so the emission peaks at 1.83 eV. Of that relaxation, 0.37 eV is the correction for the cell's size, mostly for the ions' polarisation beyond it. The motion and its forces are only those within the cell. By the forces that set off that motion, the phonons' mean energy is 71 meV, and so the Huang–Rhys factor is 17. That makes the band 0.68 eV wide at half its height in the cold, and 0.73 eV at 300 K. The two states' parabolas cross 0.71 eV up, which is the classical barrier to capture without light. Any error in DD-RSH-CAM's gap passes into these energies. Stiff modes rule the phonons' mean energy, so the Huang–Rhys factor is a lower bound. This isn't the light of a transition within Pt's own d or f shells, which wasn't calculated. This hybrid's light, as it's calculated here, wasn't checked against measurement.", "Where Pt has a partly filled d or f shell, its levels are less sure, since its starting structures and spins come from semilocal functionals, and a hybrid too can misplace such a shell. No run was made at a negative charge, since the search stops where PBEsol shows no level of the defect's own for more electrons, so such a state isn't ruled out. At a charge of +6 the correction for the cell's size is −0.4 eV. It takes the charge as a point, and hasn't been tested here at so high a charge, so what rests on that state is less sure than usual.", "In the study in r²SCAN, the last hole at a charge of +6 is bound hardly more deeply, if at all, than one that traps itself in the perfect crystal, which gains 0.28 eV with its self-interaction avoided. So it may belong or pass to the host, and that charge may not be stable.", "The search can miss holes that are trapped on separate anions, and the hybrid was given a further start for them only where its notes say so, on one choice of atoms. So a state with several holes may lie lower than any here, by some tenths of an eV or more, which would move or add levels on the valence band's side.", "At a charge of +6 or +5, some of the holes are in a bond between the host's own O atoms. In DD-RSH-CAM the lowest such bond that we found in the perfect crystal, calculated likewise, has its own level (+2/0) 1.25 eV above the valence-band top.", "No charge more positive than +6 was calculated, though it may reach one, so a level may be missing, and the formation energy too high."]}, "run_times": ["HSE06 single point, with a search for lower states, in our DFT code, 2 runs (60 atoms): 247 to 281 s each on 8 vCPUs (AMD EPYC, Intel Xeon).", "HSE06 relaxation, with a search for lower states, in our DFT code, 10 runs (60 atoms): 240 to 6,294 s each on 8 vCPUs (AMD EPYC, Intel Xeon).", "HSE06 band edges of the host in our DFT code (5 atoms): 7 s on 16 vCPUs (AMD EPYC).", "HSE06 relaxation of the host's own cell in our DFT code (5 atoms): 13 s on 8 vCPUs (AMD EPYC).", "HSE06 band edges of the host in our DFT code (5 atoms): 16 s on 8 vCPUs (Intel Xeon).", "DD-RSH-CAM single point, with a search for lower states, in our DFT code, 2 runs (60 atoms): 147 to 341 s each on 8 vCPUs (AMD EPYC).", "DD-RSH-CAM relaxation, with a search for lower states, in our DFT code, 10 runs (60 atoms): 403 to 6,523 s each on 8 vCPUs (AMD EPYC, Intel Xeon).", "DD-RSH-CAM band edges of the host in our DFT code (5 atoms): 13 s on 16 vCPUs (AMD EPYC).", "DD-RSH-CAM relaxation of the host's own cell in our DFT code (5 atoms): 23 s on 8 vCPUs (AMD EPYC).", "DD-RSH-CAM band edges of the host in our DFT code (5 atoms): 83 s on 8 vCPUs (Intel Xeon).", "HSE06 single point of a reference in our DFT code, 2 runs (1 atoms): 17 to 19 s each on 8 vCPUs (AMD EPYC).", "r²SCAN single point, with a search for lower states, in our DFT code, 6 runs (60 atoms): 65 to 226 s each on 8 vCPUs (Intel Xeon).", "r²SCAN single point of a reference in our DFT code, 2 runs (1 atoms): 3 to 5 s each on 8 vCPUs (AMD EPYC).", "G₀W₀ of the host in our DFT code (5 atoms): 8 s on 16 vCPUs (Intel Xeon).", "G₀W₀ of a doped supercell in our DFT code, 3 runs (60 atoms): 54 to 142 s each on 16 vCPUs (AMD EPYC, Intel Xeon)."]}